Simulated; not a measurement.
{"formula": "Ca2Ni2Sn3", "space_group": "C2/m", "property": "Bader charges", "method": {"name": "r²SCAN, with Bader's analysis of the density", "program": "our DFT code", "known_error": "In our tests on over 100 crystals, our DFT code's and VASP's mean charges of an element differed by 0.01 e in the median, and by about 0.3 e at most, in perchlorates, where our DFT code's match a calculation with all the electrons."}, "notes": ["Sites are numbered by element in the order of the structure's list, and are given only where an element's atoms differ by 0.05 e or more.", "A Bader charge is not an oxidation state: in a salt it's usually smaller, and in an alloy it also counts how the atoms share the space.", "Our own script averages the atoms' charges, and gives any maximum of the density on a bond between two like atoms of a non-metal or metalloid to those atoms.", "Electrons between the atoms, as in an electride, count as an atom's unless the density has a maximum there.", "The values leave out spin–orbit coupling."], "values": {"mean_charges_e": {"Ca": 1.34, "Ni": -0.71, "Sn": -0.42}, "charges_of_unlike_sites_e": {"Sn1": -0.58, "Sn2": -0.34}, "mean_basin_volumes_Å3": {"Ca": 14.8, "Ni": 19.1, "Sn": 27.5}}, "structure": {"cell": {"a": 10.947, "b": 4.174, "c": 7.412, "beta": 117.49}, "sites": [["Ca", "4i", 0.3542, 0, 0.211], ["Ni", "4i", 0.3699, 0, 0.7762], ["Sn", "2a", 0, 0, 0], ["Sn", "4i", 0.1313, 0, 0.4549]], "relaxed_in": "r²SCAN", "starting_structure": "a calculated one from the Alexandria database"}, "ground_state": {"method": "r²SCAN", "program": "our DFT code", "energy_above_hull_meV_per_atom": 94, "magnetic_order": "none"}, "run_times": {"this_property": ["Our DFT code, r²SCAN single point with Bader charges (7 atoms, 672 k-points): 14 s on 16 vCPUs (AMD EPYC)."]}}